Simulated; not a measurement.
{"formula": "Ca2In2O5", "space_group": "Ima2", "property": "dielectric response", "method": {"name": "r²SCAN perturbation theory, at 0 K", "program": "dft", "known_error": "In our tests against measurements, in r²SCAN, electronic permittivities of main-group and closed-shell compounds were typically 4% too high (65 crystals), and static ones under 20 were 4% off (85, mostly measured at room temperature)."}, "notes": ["The indices and the reflectance, at normal incidence, hold well below the gap and above the vibrations, and the polarisability is by Clausius and Mossotti's relation. A single permittivity is a mean over directions, and the single index and the reflectance follow from the mean electronic permittivity. The principal indices are listed lowest first, and the birefringence is their spread.", "Tensors have x along a and y in the plane of a and b, and a Born tensor is that of the atom at its site's listed position, with a row for each direction of the field. An element's sites are numbered in the structure's order.", "The listed frequencies are harmonic, at Γ and transverse, with each degenerate set given once. Stability away from Γ wasn't calculated.", "The remaining notes are on the crystal's structure and ground state.", "The gap of an oxide of Zn, Cd, In or tetravalent Sn in r²SCAN is often half the real one."], "caution": "Some of these results are doubtful; see the notes after them.", "values": {"static_permittivity": 13.2, "electronic_permittivity": 3.91, "ionic_permittivity": 9.3, "refractive_index": 1.98, "principal_refractive_indices": [1.969, 1.977, 1.989], "birefringence": 0.021, "reflectance_below_the_gap": 0.108, "electronic_polarisability_Å3_per_formula_unit": 15.0, "static_permittivity_tensor": [[14.3, 0, 0], [0, 11.7, 0], [0, 0, 13.7]], "electronic_permittivity_tensor": [[3.96, 0, 0], [0, 3.88, 0], [0, 0, 3.91]], "born_charges_e": [{"site": "Ca", "mean": 2.39, "tensor": [[2.24, 0.23, -0.03], [0.02, 2.53, -0.05], [-0.1, 0.13, 2.4]]}, {"site": "In1", "mean": 3.2, "tensor": [[3.13, 0.24, 0], [-0.42, 3.29, 0], [0, 0, 3.19]]}, {"site": "In2", "mean": 2.96, "tensor": [[3.2, 0, 0], [0, 2.74, 0.2], [0, -0.19, 2.93]]}, {"site": "O1", "mean": -2.16, "tensor": [[-2.08, 0, 0], [0, -2.0, -0.33], [0, -0.38, -2.41]]}, {"site": "O2", "mean": -2.23, "tensor": [[-1.83, 0, 0.02], [0.02, -2.46, -0.25], [0.04, -0.34, -2.4]]}, {"site": "O3", "mean": -2.16, "tensor": [[-2.54, 0.18, -0.1], [0.19, -2.08, -0.01], [-0.09, -0.07, -1.85]]}], "infrared_active_frequencies_cm-1": [35, 103, 107, 107, 132, 135, 147, 151, 167, 178, 192, 198, 202, 209, 229, 234, 235, 245, 246, 284, 286, 300, 304, 315, 332, 347, 355, 361, 391, 407, 413, 464, 492, 529, 579, 584, 604, 621, 633], "permittivity_that_each_adds": [0.0, 0.0, 0.12, 0.24, 0.01, 0.85, 0.02, 0.45, 0.13, 0.0, 0.1, 0.18, 0.03, 1.23, 0.05, 0.05, 0.1, 0.76, 0.01, 0.31, 1.86, 1.11, 0.05, 0.2, 0.01, 0.14, 0.52, 0.0, 0.12, 0.0, 0.01, 0.0, 0.08, 0.1, 0.15, 0.18, 0.09, 0.03, 0.0], "other_optical_frequencies_cm-1": [111, 144, 165, 202, 244, 260, 303, 342, 361, 434, 560, 680], "highest_polar_longitudinal_frequency_cm-1": 670}, "structure": {"cell": {"a": 15.039, "b": 5.889, "c": 5.76}, "sites": [["Ca", "8c", 0.1103, 0.0164, 0], ["In", "4a", 0, 0, 0.4731], ["In", "4b", 0.25, 0.547, 0.0196], ["O", "4b", 0.25, 0.619, 0.38], ["O", "8c", 0.0335, 0.7393, 0.2292], ["O", "8c", 0.1395, 0.1137, 0.4018]], "relaxed_in": "r²SCAN", "starting_structure": "a guess, made by putting other elements into another crystal's structure, and relaxing or resizing it with learned potentials"}, "ground_state": {"method": "r²SCAN", "program": "dft", "energy_above_hull_meV_per_atom": 101, "magnetic_order": "none"}, "notes_on_the_results": {"notes": ["Of the 9.30 that the ions add to the mean permittivity, 1.86 comes from the vibration at 286 cm⁻¹ (kinetic energy 62% O, 27% Ca and 12% In), 1.23 from that at 209 cm⁻¹ (58% Ca, 29% O and 13% In) and 1.11 from that at 300 cm⁻¹ (72% O and 21% Ca). The lowest vibration that adds 0.1 or more is at 107 cm⁻¹ (85% In), and adds 0.12. The polar vibrations' mean frequency, weighted by what each adds and taken over inverse squares, is 212 cm⁻¹.", "The lowest optical vibration's kinetic energy is 71% O and 28% Ca, and the highest one's 99% O.", "In this method a strain lowers the structure's energy, so it is mechanically unstable, and these values are for it undistorted.", "The remaining notes are on the crystal's structure and ground state.", "Another structure of this formula, one from the Materials Project in space group Pnma, lies 31 meV per atom below the crystal."]}, "run_times": {"this_property": ["r²SCAN DFPT Γ-point phonons, permittivity and Born charges with their ground state (18 atoms, 64 k-points, further k-points of its own for the field's response): 2.5 min on 16 vCPUs (Intel Xeon)."]}}